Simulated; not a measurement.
{"series": "Capture at the levels of Al_Si in hafnon, HfSiO₄", "what_changes": "the charge", "about": "These values are gathered from the members' own records, and the series may have further members that aren't given here. A pair of members is compared in the methods that have both. The methods disagree on it if two put it in opposite orders, each by more than any stated margin, and it's otherwise too close to tell if one is within that margin. Signs are counted likewise. A percentage is null where the mean size is within the margin. Agreement between methods doesn't show that they're right.", "quantities": [{"quantity": "the level above the valence band, in eV", "methods_and_checks": ["DFT, in supercells of 120 to 224 sites, with the screened hybrid HSE06, r²SCAN with 1/ε∞ of exact exchange (DD-r²SCAN), the middle-range hybrid HISS and plain r²SCAN. Each has its own band edges and its own curves, along the line between the two charges' minima. A small v is a vacancy. HSE06's levels passed their lab check, missing 55 measured ones, mostly in Si, Ge and GaN, by 0.13 eV on average (10% of the gap), while HISS's and r²SCAN's failed it. HSE06's differences within a host missed by 0.14 eV, nearly their own mean size, its only three in oxides were about 0.4 eV too shallow, and no gate oxide or silicon nitride was checked."], "members": [{"member": "(+1/0)", "note": "Its own record has further notes. The search for starts, in HSE06 or r²SCAN, met a state well under its own lowest Al_Si(+1), at this charge or another, in which the host had rearranged further or another defect had formed. That state wasn't taken as a start. The search for starts, in HSE06 or r²SCAN, met a state well under its own lowest Al_Si(0), at this charge or another, in which the host had rearranged further or another defect had formed. That state wasn't taken as a start.", "HSE06": 0.21, "DD-r²SCAN": 0.98, "HISS": 0.77}, {"member": "(0/-1)", "note": "Its own record has further notes. The search for starts, in HSE06 or r²SCAN, met a state well under its own lowest Al_Si(0), at this charge or another, in which the host had rearranged further or another defect had formed. That state wasn't taken as a start.", "HSE06": 0.65, "DD-r²SCAN": 1.45, "HISS": 1.26, "r²SCAN": 0.15}], "agreement": {"margin": 0.03, "all methods": {"on_each_member's_sign": {"agree": 2, "disagree": 0}, "on_each_pair's_order": {"disagree": 0}}, "DD-r²SCAN against HSE06": {"on_each_member's_sign": {"agree": 2, "disagree": 0}, "on_each_pair's_order": {"disagree": 0}, "mean_difference": 0.785, "mean_absolute_difference_as_percent_of_the_mean_size": 182.6, "mean_absolute_difference_in_changes_between_members_as_percent_of_their_mean_size": 6.8}, "HISS against HSE06": {"on_each_member's_sign": {"agree": 2, "disagree": 0}, "on_each_pair's_order": {"disagree": 0}, "mean_difference": 0.585, "mean_absolute_difference_as_percent_of_the_mean_size": 136.0, "mean_absolute_difference_in_changes_between_members_as_percent_of_their_mean_size": 11.4}}}, {"quantity": "the mean of the two charges' relaxation energies, in eV", "methods_and_checks": ["DFT, in supercells of 120 to 224 sites, with the screened hybrid HSE06, r²SCAN with 1/ε∞ of exact exchange (DD-r²SCAN), the middle-range hybrid HISS and plain r²SCAN. Each has its own band edges and its own curves, along the line between the two charges' minima. A small v is a vacancy. These missed their lab check: 20 in HSE06, mostly in GaN, were too large by 0.17 eV on average (53% of their mean), as an offset and not a factor, though changes within a host were good to 28%."], "members": [{"member": "(+1/0)", "note": "Its own record has further notes. HSE06's, DD-r²SCAN's and HISS's rest on an extended curve.", "HSE06": 0.96, "DD-r²SCAN": 1.28, "HISS": 1.39}, {"member": "(0/-1)", "note": "Its own record has further notes. HSE06's and r²SCAN's rest on an extended curve.", "HSE06": 1.2, "DD-r²SCAN": 1.34, "HISS": 1.45, "r²SCAN": 0.41}], "agreement": {"margin": 0.03, "all methods": {"on_each_member's_sign": {"agree": 2, "disagree": 0}, "on_each_pair's_order": {"disagree": 0}}, "DD-r²SCAN against HSE06": {"on_each_member's_sign": {"agree": 2, "disagree": 0}, "on_each_pair's_order": {"disagree": 0}, "mean_difference": 0.23, "mean_absolute_difference_as_percent_of_the_mean_size": 21.3, "mean_absolute_difference_in_changes_between_members_as_percent_of_their_mean_size": 75.0}, "HISS against HSE06": {"on_each_member's_sign": {"agree": 2, "disagree": 0}, "on_each_pair's_order": {"disagree": 0}, "mean_difference": 0.34, "mean_absolute_difference_as_percent_of_the_mean_size": 31.5, "mean_absolute_difference_in_changes_between_members_as_percent_of_their_mean_size": 75.0}}}, {"quantity": "the classical barrier to capturing a hole, in eV, where the level is in the gap and the curves give one under 2.5", "methods_and_checks": ["DFT, in supercells of 120 to 224 sites, with the screened hybrid HSE06, r²SCAN with 1/ε∞ of exact exchange (DD-r²SCAN), the middle-range hybrid HISS and plain r²SCAN. Each has its own band edges and its own curves, along the line between the two charges' minima. A small v is a vacancy. These missed their lab check: half of 16 in HSE06 were 0.12 to 2.3 eV where the measured activation energy is under 0.09, so a high one doesn't show that the real capture is slow."], "members": [{"member": "(+1/0)", "note": "Its own record has further notes. HSE06's, DD-r²SCAN's and HISS's rest on an extended curve.", "DD-r²SCAN": 0.02, "HISS": 0.07}, {"member": "(0/-1)", "note": "Its own record has further notes. HSE06's, DD-r²SCAN's, HISS's and r²SCAN's rest on an extended curve.", "HSE06": 0.04, "DD-r²SCAN": 0.0, "HISS": 0.01, "r²SCAN": 0.04}]}]}